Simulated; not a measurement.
{"formula": "Sr2RhSb2", "space_group": "C2/m", "property": "orbital make-up of the electronic states", "method": {"name": "r²SCAN+rVV10, with Löwdin's projections of the states", "program": "our DFT code", "known_error": "In our tests on 61 crystals, our DFT code and VASP agreed within 0.05 eV on a centre and 1 point on a share nine times in ten, but another choice of orbitals often changes a share by 10 to 60% of itself, and typically moves a centre by 0.1 eV, or by 0.3 for an early metal's d and 0.7 for a metal's p."}, "notes": ["Our DFT code projects the states on free atoms' orbitals, made orthogonal by Löwdin's method, and our own script averages over energy, so counts and shares are approximate.", "A shell's centre is the mean energy of the middle 80% of its filled states, over all its element's atoms, and its marks are the means around their 10% and 90% points. Its count includes its share of the bonds, so a formally empty shell has one too.", "Energies are from the Fermi level, and states are counted down to −12 eV, or −17 for Sb 5s and Sb 5p. A shell may have gaps between its marks, so its centre is a mean and needn't be a level. Weight in a distant band can pull a mark far out, and the centre too.", "Densities of states are of both spins, and are converged to about 5%, except beside narrow peaks and in dips. Those at the Fermi level are averaged over about 0.1 eV, so beside a steep edge they take in its tail.", "The rest of the states lies in shells that aren't named, such as most elements' outer s, or in no orbital, as between the atoms. Most metals' empty p shells aren't projected on, so their neighbours' counts and shares take in part of that weight.", "The empty d shell of Sr is projected on for the shares, and not for the counts.", "The d shell of Sr is wide enough to take in part of the neighbours' states, so its weight at the Fermi level can be too high.", "These states are calculated without spin–orbit coupling, which would split Sb 5p."], "structure": {"cell": {"a": 11.807, "b": 4.576, "c": 12.024, "beta": 118.88}, "sites": [["Sr", "4i", 0.0087, 0, 0.1577], ["Sr", "4i", 0.1727, 0, 0.6108], ["Rh", "4i", 0.2932, 0, 0.1473], ["Sb", "4i", 0.3212, 0, 0.9368], ["Sb", "4i", 0.4771, 0, 0.6428]], "relaxed_in": "r²SCAN+rVV10", "starting_structure": "a calculated one from the Alexandria database"}, "values": {"filled_shells": {"Rh 4d": {"electrons_per_atom": 8.6, "centre_eV": -2.26, "lower_mark_eV": -3.9, "upper_mark_eV": -0.8}, "Sb 5s": {"electrons_per_atom": 1.7, "centre_eV": -9.29, "lower_mark_eV": -10.3, "upper_mark_eV": -6.5}, "Sb 5p": {"electrons_per_atom": 4.1, "centre_eV": -2.5, "lower_mark_eV": -4.3, "upper_mark_eV": -0.6}}, "states_at_the_fermi_level_per_eV_per_atom": 0.62, "mean_states_per_eV_per_atom_in_ranges_from_the_fermi_level": {"−1.5 to 0 eV": 0.74, "−0.3 to 0 eV": 0.66, "0 to 0.3 eV": 0.54, "0 to 1.5 eV": 0.39}, "shares_at_the_fermi_level_percent": {"Sb 5p": 37, "Rh 4d": 30, "Sr 4d": 25, "Sb 5s": 2, "the rest": 7}, "states_at_the_fermi_level_per_eV_per_atom_of_its_element": {"Sr 4d": 0.39, "Rh 4d": 0.91, "Sb 5s": 0.028, "Sb 5p": 0.56}}, "ground_state": {"method": "r²SCAN+rVV10", "program": "our DFT code", "energy_above_hull_meV_per_atom": 80, "magnetic_order": "none"}, "notes_on_the_results": {"notes": ["Within 1.5 eV of the Fermi level the density of states, per eV and atom and averaged over about 0.1 eV, is highest (1.11) at −1.35 eV. Within 1.5 eV of the Fermi level it is lowest (0.27) at +1.35 eV."]}, "run_times": {"this_property": ["Our DFT code, r²SCAN+rVV10 single point with density of states, 2 runs (10 atoms, 9×9×9 k-mesh, 16×16×16 k-mesh for the density of states): 2.5 to 2.9 min each on 16 vCPUs (AMD EPYC).", "Of these, the runs added for the analysis of the shells (methods run: r²SCAN+rVV10) used 39 vCPU-minutes.", "Of these, the runs added for the analysis of the Fermi level (methods run: r²SCAN+rVV10) used 47 vCPU-minutes.", "A calculation may also rest on runs that weren't added for it."]}}